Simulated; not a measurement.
{"formula": "TlPb2AcBr8", "space_group": "P2/m", "property": "orbital make-up of the electronic states", "method": {"name": "r²SCAN+rVV10, with Löwdin's projections of the states", "program": "our DFT code", "known_error": "In our tests on 61 crystals, our DFT code and VASP agreed within 0.05 eV on a centre and 1 point on a share nine times in ten, but another choice of orbitals often changes a share by 10 to 60% of itself, and typically moves a centre by 0.1 eV, or by 0.3 for an early metal's d and 0.7 for a metal's p."}, "notes": ["Our DFT code projects the states on free atoms' orbitals, made orthogonal by Löwdin's method, and our own script averages over energy, so counts and shares are approximate.", "A shell's centre is the mean energy of the middle 80% of its filled states, over all its element's atoms, and its marks are the means around their 10% and 90% points. Its count includes its share of the bonds, so a formally empty shell has one too.", "Energies are from the valence-band top, and states are counted down to −12 eV, or −17 for Tl 6s, Tl 6p, Pb 6s, Pb 6p, Ac 6d and Br 4p. A shell may have gaps between its marks, so its centre is a mean and needn't be a level. Weight in a distant band can pull a mark far out, and the centre too.", "The shares of the highest filled and the lowest empty state are means over any states that are degenerate with them. Those within 0.3 eV can differ, since a flatter band nearby can outweigh that state.", "The rest of the states lies in shells that aren't named, such as most elements' outer s, or in no orbital, as between the atoms. Most metals' empty p shells aren't projected on, so their neighbours' counts and shares take in part of that weight.", "The d shell of Ac is wide enough to take in part of the neighbours' states, so its weight in the filled states can be too high.", "The f shell of Ac is empty in the free atom, so its count is mixed in from other states, and its weight in the filled states depends much on the projection.", "These states are calculated without spin–orbit coupling, which would split Br 4p, Pb 6p and Tl 6p.", "The remaining notes are on the crystal's structure and ground state.", "Without spin–orbit coupling, the gap in r²SCAN+rVV10 of a halide of Tl or Pb is typically about 10% too narrow.", "With spin–orbit coupling a gap in r²SCAN+rVV10 is usually too narrow, so it needn't be nearer the real one than the gap without."], "values": {"filled_shells": {"Tl 6s": {"electrons_per_atom": 2.0, "centre_eV": -3.24, "lower_mark_eV": -4.6, "upper_mark_eV": -0.3}, "Tl 6p": {"electrons_per_atom": 0.8, "centre_eV": null, "lower_mark_eV": null, "upper_mark_eV": -1.5}, "Pb 6s": {"electrons_per_atom": 2.0, "centre_eV": -6.71, "lower_mark_eV": -7.9, "upper_mark_eV": -0.9}, "Pb 6p": {"electrons_per_atom": 1.3, "centre_eV": null, "lower_mark_eV": null, "upper_mark_eV": -2.0}, "Ac 6d": {"electrons_per_atom": 1.6, "centre_eV": null, "lower_mark_eV": null, "upper_mark_eV": -1.3}, "Ac 5f": {"electrons_per_atom": 0.4, "centre_eV": -1.69, "lower_mark_eV": -3.1, "upper_mark_eV": -0.9}, "Br 4p": {"electrons_per_atom": 5.4, "centre_eV": -1.85, "lower_mark_eV": -3.1, "upper_mark_eV": -0.9}}, "shares_within_0.3_eV_of_the_valence_band_top_percent": {"Br 4p": 64, "Tl 6s": 28, "Pb 6s": 3, "Ac 6d": 1, "Pb 6p": 1, "Ac 5f": 1, "the rest": 1}, "shares_within_0.3_eV_of_the_conduction_band_bottom_percent": {"Pb 6p": 75, "Br 4p": 7, "Ac 6d": 4, "Tl 6p": 3, "Ac 5f": 1, "the rest": 11}, "shares_of_the_highest_filled_state_percent": {"Br 4p": 65, "Tl 6s": 25, "Pb 6s": 7, "Ac 5f": 1, "Pb 6p": 1, "the rest": 1}, "shares_of_the_lowest_empty_state_percent": {"Pb 6p": 79, "Br 4p": 5, "Ac 6d": 2, "Tl 6p": 1, "the rest": 12}}, "structure": {"cell": {"a": 6.996, "b": 9.241, "c": 7.107, "beta": 90.56}, "sites": [["Tl", "1a", 0, 0, 0], ["Pb", "2l", 0.5, 0.2414, 0.5], ["Ac", "1b", 0, 0.5, 0], ["Br", "2m", 0.2565, 0, 0.6239], ["Br", "2n", 0.2429, 0.5, 0.6435], ["Br", "4o", 0.265, 0.2652, 0.1433]], "relaxed_in": "r²SCAN+rVV10", "starting_structure": "a calculated one from the Alexandria database"}, "ground_state": {"method": "r²SCAN+rVV10", "program": "our DFT code", "energy_above_hull_meV_per_atom": 107, "magnetic_order": "none"}, "notes_on_the_results": {"notes": ["Part of Tl 6p lies far down, among the s bands, which pull its lower mark down to −14.4 eV, and can pull its centre too, which comes out at −4.30 eV, so neither is given as a value.", "Part of Pb 6p lies far down, among the s bands, which pull its lower mark down to −14.0 eV, and can pull its centre too, which comes out at −3.87 eV, so neither is given as a value.", "Part of Ac 6d lies far down, among the s bands, which pull its lower mark down to −14.2 eV, and can pull its centre too, which comes out at −4.10 eV, so neither is given as a value."]}, "run_times": {"this_property": ["Our DFT code, r²SCAN+rVV10 single point with density of states (12 atoms, 48 k-points, 384-point k-mesh for the density of states): 68 s on 16 vCPUs (Intel Xeon)."]}}